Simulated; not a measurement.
{"formula": "Fe2GaCl8", "space_group": "Cm", "property": "magnetic ordering temperature, exchange couplings and magnons", "method": {"name": "r²SCAN+U+rVV10 (U = 2.5 eV on Fe) fit to collinear orders' energies, with a classical Monte Carlo", "program": "The DFT code and UppASD 6.0.2", "known_error": "On oxides and fluorides with a U it was mostly too low, and came within a quarter of the measured ordering temperature for 7 of 9 in our first test but only 1 of 11 in a second, where it gave 0.1 to 2 times the measured one, and it was far too high for a ferromagnetic iodide."}, "notes": ["These values belong to the calculated collinear order, which may well not be the real one, and another order would have others.", "The couplings are from the energies of collinear orders, with the relaxed crystal held. 21 runs were made, in cells of up to 22 atoms. The k-meshes have 32 to 80 points.", "The model leaves out anisotropy, which can hold a collinear order against a small gain.", "The Curie–Weiss temperature is much rougher than an ordering temperature, and can have the wrong sign where couplings compete.", "A coupling's neighbours are the number of such pairs that an atom of its first site has, on average.", "With a U the couplings and magnons may still be too strong. Classical spins order too low, which can hide that in the temperature.", "An element's sites are numbered as they come in the structure.", "The remaining notes are on the crystal's structure and ground state.", "In our tests on five chlorides and bromides, the gap in r²SCAN with a U was up to 1.5 eV too narrow.", "r²SCAN+U+rVV10 can choose the wrong magnetic order, or give one to a crystal that really has none.", "With a U, an order of the d orbitals can distort a crystal far more than it really does."], "caution": "Some of these results are doubtful; see the notes after them.", "values": {"curie_temperature_K": null, "mean_field_temperature_K": null, "curie_weiss_temperature_K": 8.5, "model_keeps_the_order": false, "magnon_bandwidth_meV": null, "mean_spins_with_what_they_induce_μB": {"Fe1": 4.0, "Fe2": 5.0}, "chief_couplings": [{"pair": "Fe1–Fe2", "distance_Å": 4.26, "neighbours": 2, "J_meV": 0.43}, {"pair": "Fe1–Fe2", "distance_Å": 4.53, "neighbours": 1, "J_meV": 1.53}, {"pair": "Fe1–Fe2", "distance_Å": 6.54, "neighbours": 2, "J_meV": -0.36}, {"pair": "Fe1–Fe2", "distance_Å": 6.63, "neighbours": 1, "J_meV": 1.61}, {"pair": "Fe1–Fe1", "distance_Å": 6.0, "neighbours": 2, "J_meV": 0.19}, {"pair": "Fe1–Fe1", "distance_Å": 7.02, "neighbours": 2, "J_meV": -0.05}, {"pair": "Fe1–Fe1", "distance_Å": 7.5, "neighbours": 4, "J_meV": -0.12}, {"pair": "Fe2–Fe2", "distance_Å": 6.0, "neighbours": 2, "J_meV": 0.29}, {"pair": "Fe2–Fe2", "distance_Å": 7.02, "neighbours": 2, "J_meV": -0.25}, {"pair": "Fe2–Fe2", "distance_Å": 7.5, "neighbours": 4, "J_meV": -0.4}]}, "structure": {"cell": {"a": 13.253, "b": 7.015, "c": 6.003, "beta": 90.85}, "sites": [["Fe", "2a", 0, 0, 0], ["Fe", "2a", 0.3328, 0, 0.8359], ["Ga", "2a", 0.1611, 0, 0.4141], ["Cl", "2a", 0.012, 0, 0.6153], ["Cl", "2a", 0.3327, 0, 0.2044], ["Cl", "2a", 0.4871, 0, 0.7333], ["Cl", "2a", 0.8411, 0, 0.0962], ["Cl", "4b", 0.1037, 0.2341, 0.1785], ["Cl", "4b", 0.2431, 0.2316, 0.6531]], "relaxed_in": "r²SCAN+U+rVV10 (U = 2.5 eV on Fe)", "starting_structure": "a calculated one from the Alexandria database"}, "ground_state": {"method": "r²SCAN+U+rVV10", "program": "dft", "energy_above_hull_meV_per_atom": 118, "magnetic_order": "ferromagnetic", "kind_of_order_is_decided_in_this_method": false}, "notes_on_the_results": {"notes": ["Some of its fitted couplings may be false, so none of these values can be relied on.", "They are fitted to E = −Σ J e·e over pairs of unit vectors, so a positive J favours parallel spins. There are 11 couplings, out to 8.4 Å, which take in those of longer bonds. Of the couplings, 1 is too small to tell from none, and taken as none. The fit has no separate term for 2 bonds within that reach, the shortest at 8.10 Å, so their couplings are either missing or taken in by others. The fit misses the energies by 0.01 meV per spin, where those energies span 4.2 meV per spin. One of the orders lies 0.90 meV per spin below the calculated order.", "All of one atom's couplings add up to: Fe1 +3.06, Fe2 +1.77 meV.", "Cooled in UppASD, the model ends in a spiral with a period of about 9.4 Å, 0.92 meV per spin below this order. That gain is 43.2% of the cooled state's energy. In that state the Fe1–Fe2 pairs at 4.26 Å that are parallel in this order have a mean cosine of −0.71, and the Fe2–Fe2 pairs at 7.50 Å that are parallel in this order have a mean cosine of −0.71.", "In a classical Monte Carlo (UppASD) the cooled state orders at 6.5 K, against 17 K in mean field. Since that state isn't the collinear order that was calculated, neither of its temperatures is given as a value.", "The fit has strong couplings of opposite signs at about 6.5 Å. They may stand in for a longer bond that it lacks, in which case its ordering temperature and magnons may be far off.", "With the same couplings, quantum spins that all had one S would have mean-field and Curie–Weiss temperatures (S + 1)/S times as large as these classical ones. But the model's moments differ in size, and if the real spins do too, no such factor holds.", "The remaining notes are on the crystal's structure and ground state.", "The crystal's relaxation moved far from the starting structure.", "The crystal's relaxation began in space group C2/m with 11 atoms in the primitive cell, and didn't keep that symmetry.", "The magnetic order is undecided, since an order that lay near or below parallel spins in rougher runs has no final run on this structure."]}, "run_times": {"this_property": ["r²SCAN+U+rVV10 single point, 21 runs (spin-polarised): from 17 s (11 atoms, 80 k-points) to 55 s (22 atoms, 36 k-points) on 16 vCPUs (Intel Xeon), summing to 10 min.", "UppASD, classical Heisenberg Monte Carlo temperature scan with the model's ground state (2 spins and 14 couplings per cell, supercells of some thousands of spins): 40 s on 16 vCPUs (Intel Xeon).", "Together these used 2.9 vCPU-hours."]}}